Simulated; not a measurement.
{"formula": "Y2Pd6Sb3", "space_group": "P-62m", "property": "relaxed structure and formation energy", "method": {"name": "r²SCAN", "program": "dft", "known_error": "On compounds other than oxides and halides in our tests, it missed measured formation enthalpies by 0.06 eV per atom and volumes by 1.6% on average. Its competing phases and elements may have used any of our builds. Put on one zero, their energies agreed within 0.13 meV per atom in nine of ten, but about one magnetic run in fifty ended in another state."}, "notes": ["A learned potential took the relaxation's first steps, and DFT finished it. No distortion of lower symmetry was looked for, except any that an order of spins or orbitals brings, so the crystal may be unstable against one.", "The values with spin–orbit coupling rest on a further run, with no atom moved. All the others leave it out.", "The hull is built from a list of measured and predicted phases of these elements, in the same method. Most of those were relaxed by a learned potential and then loosely by DFT, which in a few left the potential's cell as it was.", "In our tests the cohesive energies of 22 transition metals missed by 0.4 eV per atom on average, and a compound carries its elements' errors in proportion.", "The states at the Fermi level are averaged over about 0.1 eV.", "A label such as Pd1 counts that element's sites, in the structure's order.", "The formation energy is relative to hcp Y (ferromagnetic in r²SCAN, unlike the real metal; the moments lower that metal by about 40 meV per Y atom), fcc Pd (ferromagnetic in r²SCAN, unlike the real metal; the moments lower that metal by about 10 meV per Pd atom) and rhombohedral Sb.", "Our list of phases has no other structure of this formula, so none was compared."], "structure": {"cell": {"a": 7.664, "c": 4.448}, "sites": [["Y", "2c", "1/3", "2/3", 0], ["Pd", "3f", 0.206, 0, 0], ["Pd", "3g", 0.7108, 0, 0.5], ["Sb", "3g", 0.3785, 0, 0.5]], "relaxed_in": "r²SCAN", "before_relaxation": {"source": "a guess, made by putting other elements into a known structure and scaling its cell", "space_group": "P-62m", "cell": {"a": 7.691, "c": 4.466}, "sites": [["Y", "2c", "1/3", "2/3", 0], ["Pd", "3f", 0.2088, 0, 0], ["Pd", "3g", 0.6994, 0, 0.5], ["Sb", "3g", 0.3675, 0, 0.5]]}}, "values": {"formation_energy_eV_per_atom": -0.72, "energy_above_hull_meV_per_atom": 148, "cohesive_energy_eV_per_atom": 4.4, "band_gap_eV": 0.0, "states_at_fermi_level_per_eV_per_atom": 0.41, "unenhanced_sommerfeld_coefficient_mJ_per_K2_per_mol_of_atoms": 0.96, "density_g_per_cm3": 8.67, "volume_Å3_per_atom": 20.57, "magnetic_order": "none", "formation_energy_with_spin_orbit_eV_per_atom": -0.714, "band_gap_with_spin_orbit_eV": 0.0, "states_at_fermi_level_with_spin_orbit_per_eV_per_atom": 0.41, "dimensions_of_bonding": 3, "is_polar": false, "nearest_neighbours_Å": {"Pd–Sb": 2.55, "Y–Pd": 3.16}, "neighbours": {"Y": "9 Pd (3 at 3.16 and 6 at 3.53 Å) and 6 Sb at 3.27 Å", "Pd1": "2 Sb at 2.59 Å, 6 Pd (2 at 2.73 and 4 at 2.97 Å) and 2 Y at 3.16 Å", "Pd2": "3 Sb (1 at 2.55 and 2 at 2.63 Å), 4 Pd at 2.97 Å and 4 Y at 3.53 Å", "Sb": "5 Pd (1 at 2.55, 2 at 2.59 and 2 at 2.63 Å) and 4 Y at 3.27 Å"}, "lowest_mixture_of_other_formulas": [{"formula": "YPdSb", "space_group": "F-43m", "share_of_atoms": 0.459, "formation_energy_eV_per_atom": -1.244, "structure_is_from": "the Materials Project"}, {"formula": "Pd8Sb3", "space_group": "R-3c", "share_of_atoms": 0.368, "formation_energy_eV_per_atom": -0.45, "structure_is_from": "the Materials Project"}, {"formula": "Y3Pd13Sb2", "space_group": "P4/mmm", "share_of_atoms": 0.172, "formation_energy_eV_per_atom": -0.755, "structure_is_from": "our own calculations"}], "energy_above_that_mixture_meV_per_atom": 148}, "notes_on_the_results": {"notes": ["No lower state came from starting with parallel spins."]}, "run_times": {"relaxation_and_ground_state": ["The learned potential PET-MAD, first guess at the structure, which DFT may not use (11 atoms): 17 s on 4 vCPUs (Intel Xeon).", "r²SCAN single point, 5 runs (11 atoms): from 12 s (45 k-points, spin-polarised) to 37 s (539 k-points) on 4 vCPUs, summing to 2.0 min.", "r²SCAN relaxation (11 atoms, 225 k-points, 5 steps): 10 s on 16 vCPUs (AMD EPYC).", "r²SCAN single point with band energies (11 atoms, 225 k-points, bands at 116 k-points): 16 s on 16 vCPUs (AMD EPYC).", "r²SCAN single point with density of states (11 atoms, 112 k-points, 896-point k-mesh for the density of states): 30 s on 4 vCPUs (AMD EPYC).", "r²SCAN+SOC single point with density of states (11 atoms, 112 k-points, 896-point k-mesh for the density of states): 25 s on 16 vCPUs (AMD EPYC).", "Together these used 25 vCPU-minutes."]}}